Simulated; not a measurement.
{"formula": "ScNbB4", "space_group": "Immm", "property": "optical response and colour of a metal", "method": {"name": "r²SCAN", "program": "dft", "known_error": "In our tests on 21 metals, its reflectance near 633 nm missed the measured one by 4 percentage points in the median, but by 19 to 28 in copper, TiN and AuAl₂, and in an earlier test by 38 in VN."}, "notes": ["The spectrum is that of independent particles, without local fields or spin–orbit coupling. The free electrons' damping isn't calculated, but taken as 0.1 eV. The transitions between bands are smeared by 0.1 eV, and their lifetimes, which would smooth peaks and dips, are left out.", "A reflectance is a flat surface's at normal incidence, and the colour is that of its mirror reflection in daylight. They and ε are means over polarisations. The film is free-standing and has that mean ε, and the sunlight is AM1.5G. The sphere is far smaller than the wavelength, and a value for a range is a mean over photon energy.", "The lowest plasmon is taken as the first energy at which ε₁ rises through zero with an ε₂ under 2, or under 5 if that zero is sharp. The strongest peak of energy loss can lie far higher. Over 8 eV ε₁ often grazes zero, so the plasmon can be many eV wide, and another zero could have counted. Its energy hasn't been tested against measurement."], "structure": {"cell": {"a": 3.1, "b": 5.367, "c": 6.822}, "sites": [["Sc", "2a", 0, 0, 0], ["Nb", "2c", 0.5, 0.5, 0], ["B", "8l", 0, 0.3347, 0.2512]], "relaxed_in": "r²SCAN", "starting_structure": "a calculated one, made by putting other elements into a structure from the Materials Project or the Crystallography Open Database and relaxing it with the learned potential PET-OMat"}, "values": {"unscreened_plasma_energy_of_free_electrons_eV": 4.22, "least_unscreened_plasma_energy_over_polarisations_eV": 4.16, "polarisation_of_plasmon_and_onset": "none, as they are those of the mean ε", "lowest_plasmon_eV": 21.96, "interband_onset_eV": null, "reflectance_percent": {"450 nm": 50, "550 nm": 51, "633 nm": 55, "650 nm": 56}, "permittivity_at_633_nm": {"ε1": -1.1, "ε2": 20}, "interband_ε2": {"0.5 eV": 38, "0.75 eV": 43, "1 eV": 45, "1.25 eV": 31, "1.5 eV": 25, "2 eV": 19, "3 eV": 12, "5 eV": 9.4}, "plasmonic_quality_−ε1/ε2_at_633_nm": 0.05, "colour_CIELAB": {"L*": 77, "a*": 1, "b*": 2, "C*": 3}, "sunlight_absorbed_by_an_opaque_piece_percent": 43, "daylight_through_a_10_nm_film_percent": 25, "width_of_hyperbolic_range_eV": 0.0, "absorption_of_a_small_sphere_in_water_um2_per_um3": {"400 to 700 nm": 16, "700 to 1350 nm": 4.9}, "mean_interband_ε2_from_800_to_2500_nm": 37}, "ground_state": {"method": "r²SCAN", "program": "dft", "energy_above_hull_meV_per_atom": 16, "magnetic_order": "none"}, "notes_on_the_results": {"notes": ["The free electrons' plasma energy is 4.22 eV (4.2 along a, 4.3 along b and 4.2 along c). The mean ε₁ first rises through zero at 0.68 eV, but with an ε₂ of 47 that is too damped to count as a plasmon. The lowest zero that is sharp, or has little loss, is the plasmon at 21.96 eV.", "Up to 8 eV, the mean ε₂ of the transitions between bands has a local peak of 44 at 0.9 eV. It is already over 1 at 0.3 eV, the lowest energy that is looked at, so no onset is given. A clear window, in which it stays under 1 just above the plasmon, is looked for only where the plasmon lies under 5 eV.", "At 633 nm, depending on the polarisation, it reflects 53% along a, 55% along b and 55% along c, a contrast of 2 points.", "The absorption of a small sphere of it in water has no strong, clear peak between 0.5 and 5 eV, but rises to 43 μm² per μm³ by 5 eV. The sphere's plasmon needs ε₁ near −3.5 and a small ε₂.", "From 5.42 eV to 7.06 eV, ε₁ is negative for one polarisation and positive for another, and that is the widest of several such stretches. But to count as hyperbolic it has to be larger in size than ε₂ in both, and no such range is 0.05 eV wide. Within that stretch it comes nearest at 5.83 eV, where ε is 1.9 + 8.5i along a, 0.79 + 9.1i along b and −2.3 + 9.8i along c.", "The remaining notes are on the crystal's structure and ground state.", "The crystal lies 16 meV per atom above another structure of this formula, one from our own calculations in space group P6/mmm."]}, "run_times": {"this_property": ["r²SCAN single point with independent-particle optics (6 atoms, 1,152 k-points, 31 empty bands): 5.7 min on 4 vCPUs (AMD EPYC)."]}}